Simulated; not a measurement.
{"formula": "Tb2O2S", "space_group": "P-3m1", "property": "band gap under pressure", "method": {"name": "r²SCAN, from cells of slightly less and more volume with the shape and atoms relaxed, at 0 K", "program": "our DFT code", "known_error": "In our tests of r²SCAN on nine mostly stiff crystals without moments, the gap's dE/d ln V was on average 1.0 eV from the measured one and its dE/dP 7 meV per GPa, though a soft crystal's error per GPa can be many times that; none of those tests used our PAW files with 4f in the core."}, "notes": ["With 4f held in the core, the band edges are those of the other electrons, and the real crystal may have a 4f level between them.", "The remaining notes are on the crystal's structure and ground state.", "Tb is calculated as trivalent, with its 4f electrons held in the core, so their moment and levels are left out. Its PAW file is pslibrary's, regenerated with an added f projector that was set by agreement with VASP.", "Tb's filled 4f level can really lie above the anions' bands, and narrow the gap greatly.", "The gap in r²SCAN is usually too narrow, unless a real 4f level lies inside it."], "values": {"gap_slope_with_pressure_meV_per_GPa": 17.7, "gap_slope_with_log_volume_eV": -2.29, "least_direct_gap_slope_with_log_volume_eV": -3.34, "hydrostatic_bulk_modulus_GPa": 130}, "structure": {"cell": {"a": 3.812, "c": 6.618}, "sites": [["Tb", "2d", "1/3", "2/3", 0.2827], ["O", "2d", "1/3", "2/3", 0.6289], ["S", "1a", 0, 0, 0]], "relaxed_in": "r²SCAN", "starting_structure": "a calculated one from the Materials Project"}, "ground_state": {"method": "r²SCAN", "program": "our DFT code", "energy_above_hull_meV_per_atom": 0, "band_gap_eV": 3.34, "magnetic_order_without_4f_moments": "none"}, "notes_on_the_results": {"notes": ["With 2% less and more volume (steps of 0.02 in ln V), and the shape and atoms relaxed, the pressure changes by +2.70 and −2.48 GPa, which is a bulk modulus of 130 GPa. Each 1% of volume changes a by 0.32% and c by 0.36%.", "The r²SCAN gap changes by +44 meV when squeezed and by −47 meV when stretched, so dE/d ln V is −2.29 eV and dE/dP is 17.7 meV per GPa.", "The least direct gap changes by +64 meV when squeezed and by −70 meV when stretched, so its dE/d ln V is −3.34 eV and its dE/dP is 25.8 meV per GPa."]}, "run_times": {"this_property": ["Our DFT code, r²SCAN relaxation in a fixed cell, 5 runs (5 atoms, 576 k-points): from 10 s to 16 s (both of those: 4 steps) on 4 vCPUs (AMD EPYC), summing to 62 s.", "Our DFT code, r²SCAN single point with band energies, 3 runs (5 atoms, 144 k-points): from 9 s (bands at 39 k-points) to 9 s (bands at 52 k-points) on 4 vCPUs (AMD EPYC), summing to 27 s.", "Together these used 5.9 vCPU-minutes."]}}